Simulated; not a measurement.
{"formula": "BiAl2Se4", "space_group": "P4/nnc", "property": "point defect", "of": {"defect": "Br on Se's site"}, "method": {"name": "DD-RSH-CAM supercell at one k-point, with the atoms held where r²SCAN+rVV10 left them after a search in PBEsol, and corrected for its size", "program": "VASP 6.6.1, with our DFT code for the band gap and the permittivities, and pydefect 0.10.1 for the correction", "known_error": "Seventeen donors' levels were 0.19 eV from measured ones on average, but the six deeper than 0.1 eV were 0.4 off and the worst 1.7."}, "notes": ["Charges from +1 to −1 were calculated, in a supercell of 56 atoms whose images lie 11.0 Å apart. There, at one mean-value k-point, away from Γ, VASP relaxed ten defect structures with PBEsol, and then, with r²SCAN+rVV10, the best at each charge that the defect held. A relaxation stops, often at its first step in the second functional, once it is predicted to gain under 4 meV more in the first or 8 meV in the second, and that gain is counted. One that runs out of steps may have up to 50 meV left. The size correction (after Kumagai and Oba) uses a static permittivity of 8.7 to 17.3 by axis.", "VASP then ran DD-RSH-CAM on four of the defect's structures and on the perfect cell, with the atoms held. Those are the states that were stable in r²SCAN or might become so, and the hybrid hasn't tested any other charge. The valence-band top is the perfect cell's highest level, moved by r²SCAN's step from its k-point to the true top, and the gap of 3.3 eV is DD-RSH-CAM's by our DFT code. These values leave out spin–orbit coupling, which narrows the ground state's gap by 0.87 eV. DD-RSH-CAM's share of exact exchange falls from 100% at short range to 14% at long range, which is the inverse of the crystal's electronic permittivity, and is half way between at 0.4 Å.", "Only the nearest neighbours are listed, so longer bonds may be left out.", "The remaining notes are on the crystal's structure and ground state.", "Without spin–orbit coupling, the gap in r²SCAN+rVV10 of a compound of Pb, Bi or Po can be far wider than the real one, as it is in PbTe and Bi₂Te₃.", "With spin–orbit coupling a gap in r²SCAN+rVV10 is usually too narrow, so it needn't be nearer the real one than the gap without."], "caution": "The crystal's structure or ground state is in some doubt; see the notes after the results.", "structure": {"origin_choice": 2, "cell": {"a": 7.793, "c": 12.445}, "sites": [["Bi", "4e", 0.25, 0.25, 0.1235], ["Al", "4c", 0.25, 0.75, 0.75], ["Al", "4d", 0.25, 0.75, 0], ["Se", "16k", 0.0785, 0.5893, 0.1253]], "relaxed_in": "r²SCAN+rVV10", "starting_structure": "a calculated one from the Materials Project"}, "values": {"host_band_gap_eV": 3.3, "stable_charges": [1, -1], "transition_levels": [{"charges": "+1/-1", "above_valence_band_eV": 2.47, "below_conduction_band_eV": 0.83}]}, "ground_state": {"method": "r²SCAN+rVV10", "program": "our DFT code", "energy_above_hull_meV_per_atom": 0, "magnetic_order": "none"}, "notes_on_the_results": {"notes": ["As the Fermi level rises through the gap, the defect's charge goes from +1 to −1. (+1/−1) lies 2.47 eV above the valence-band top and 0.83 eV below the conduction-band bottom. It takes more than one electron at once (negative U), and there the charge 0 lies 0.16 eV higher.", "Counting from the valence-band top, the study from r²SCAN+rVV10's energies, in HSE06's gap of 3.0 eV, has (+1/0) at 2.16 eV; (0/−1) unsettled at 2.31 eV. That puts (+1/0) 0.86 eV below HSE06's conduction-band bottom. That study's energy at a charge of 0 isn't plain r²SCAN's, whose self-interaction tends to spread a carrier. The trapped electron's energy is taken from its orbital, as calculated in the same structure without that carrier.", "At a charge of +1, it has 2 Al at 2.49 Å, where Se had 2 Al at 2.40 Å. At a charge of −1, it has 1 Al at 2.39 Å, where Se had 2 Al at 2.40 Å (of which 1 Al is now 3.10 Å away), and lies 1.1 Å off the site, and one Bi atom has moved 0.9 Å towards the defect's site.", "With self-interaction taken out, the study in r²SCAN traps an electron 0.86 eV from the conduction-band bottom, at a charge of 0. Methods can differ by half an eV or more on such a carrier, even on one structure.", "The remaining notes are on the crystal's structure and ground state.", "The ground state's band edges weren't searched for again with spin–orbit coupling, so its gap with that may be too wide."]}, "run_times": {"this_property": ["Our DFT code, r²SCAN DFPT permittivity and Born charges with their ground state (28 atoms, 36 k-points, further k-points of its own for the field's response): 85 s on 4 vCPUs (AMD EPYC 9R45).", "Our DFT code, RPA@r²SCAN dielectric matrix at one q-point with its ground state (28 atoms, 1 k-point, 3,153 empty bands, 100 eV screening cutoff): 2.2 min on 16 vCPUs (AMD EPYC).", "Our DFT code, DD-RSH-CAM single point (28 atoms, 18 k-points): 2.9 min on 32 vCPUs (AMD EPYC).", "Our DFT code, DD-RSH-CAM's screened stand-in single point with band energies (28 atoms, 18 k-points, bands at 4 k-points): 4.1 min on 32 vCPUs (AMD EPYC).", "Our DFT code, r²SCAN single point (28 atoms, 18 k-points): 23 s on 4 vCPUs (AMD EPYC).", "Our DFT code, r²SCAN single point (28 atoms, 75 k-points): 14 s on 16 vCPUs (AMD EPYC).", "Our DFT code, r²SCAN single point with band energies, 6 runs (28 atoms, 18 k-points): from 11 s (bands at 8 k-points) to 19 s (bands at 30 k-points) on 16 vCPUs (AMD EPYC), summing to 1.7 min.", "Our DFT code, r²SCAN single point with band energies (28 atoms, 32 k-points, bands at 4 k-points): 33 s on 4 vCPUs (AMD EPYC).", "Our DFT code, HSE06 single point with band energies (28 atoms, 18 k-points, bands at 5 k-points): 3.6 min on 32 vCPUs (AMD EPYC).", "Our DFT code, r²SCAN DFPT Γ-point phonons, permittivity and Born charges with their ground state (28 atoms, 36 k-points, further k-points of its own for the field's response): 2.7 min on 16 vCPUs (AMD EPYC).", "pydefect, finite-size charge corrections, 25 runs: 2 to 5 s each on 4 vCPUs, summing to 79 s.", "Its runs, timed or not, include those on the perfect crystal, and the semilocal search for the defect's structures."]}}